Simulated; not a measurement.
{"material": "amorphous La₀.₈Nb₀.₂O₁.₇ on GaN", "family": "amorphous insulators on GaN and silicon carbide", "design": {"channel": "GaN", "host": "La", "guest": "Nb", "share": 0.2, "nitrogen": 0}, "what": "one periodic stack of amorphous La₀.₈Nb₀.₂O₁.₇ and GaN(0001), with two interfaces", "formula": "Ga120La29Nb7H18N120O70", "method": "Quenched from the melt with the learned potential PET-MAD, and partly relaxed in r²SCAN with the channel's inner planes held. The barriers use this stack's line-up, HSE06 edges for the channel, and dielectric-dependent PBE0 edges for the vibrating glass. The channel is two mirrored halves, whose backs are capped with hydrogen and face each other across a gap.", "check_against_measurements": {"summary": "Barriers for holes were compared with 18 photoemission values from three groups, mostly of simple oxides on GaN. A change of insulator within one group's values was 0.63 eV off, against 1.03 eV for predicting no change, but among the metal oxides alone it was hardly better than predicting no change. Barriers for electrons failed the same check (1.6 eV off, no better than no change), and oxynitrides, the interface's own dipole and the other properties are unchecked.", "properties": {"barrier for holes": {"bar": "missed, with an error in a change of 0.63 eV, where 0.5 was allowed and predicting no change gives 1.03", "least_change_taken_as_resolved": "0.65 eV"}}, "failed": {"barrier for electrons": "an error in a change of 1.63 eV, against a bar of 0.50 and 1.60 for predicting no change"}}, "known_limit": "Against 12 measured cases on GaN and SiC, ten of this method's conduction edges were within about 0.8 eV, as often high as low. MgO's was about 3 eV too low, and that of an oxide of Al and Ti 1.5 eV too high. So a change in the barrier for electrons between insulators was no better than predicting none.", "caveats": ["By our own rule, a cell is partly crystallised if its cations' strongest Bragg peak is over half a perfect crystal's. Glassy ones have 0.15 to 0.4 of it, and some lie between.", "The hybrid's gaps of these glasses can miss those of real films by about 2 eV either way. Silica's is 9.9 eV against a measured 8.9 (Afanas'ev and Stesmans, 2000), and MgO's barriers on GaN are 2.3 eV for holes and 0.1 for electrons, against a measured 1.2 and 2.8 (Supardan and colleagues, 2019)."], "against_photoemission": "This very pair wasn't compared. In the check's La₂O₃ on GaN, the barrier for holes is 0.97 eV below one group's measured value. This design may miss by another amount.", "quench_ps": 13.8, "partly_crystallised": false, "strongest_bragg_peak_of_the_cations": 0.297, "barriers_ev": {"electrons": 1.317, "holes": 0.957}, "r2scan_gap_at_one_k_point_ev": 2.284, "largest_force_left_ev_angstrom": 0.304, "structure_from_learned_potential": {"lattice_angstrom": [[9.567, 5.524, 0.0], [-9.567, 5.524, 0.0], [0.0, 0.0, 47.342]], "sites_fractional": [["Ga", 0.0048, 0.5011, 0.5946], ["Ga", 0.1667, 0.8319, 0.5934], ["Ga", 0.0045, 0.9973, 0.5946], ["Ga", 0.1614, 0.323, 0.5936], ["Ga", 0.3357, 0.6624, 0.5948], ["Ga", 0.3346, 0.1645, 0.5912], ["Ga", 0.4926, 0.4893, 0.59], ["Ga", 0.667, 0.8403, 0.5917], ["Ga", 0.4992, 0.0012, 0.5936], ["Ga", 0.6719, 0.3343, 0.5926], ["Ga", 0.8272, 0.668, 0.5938], ["Ga", 0.8353, 0.1673, 0.5841], ["N", 0.1702, 0.6654, 0.5802], ["N", 0.332, 0.9974, 0.5787], ["N", 0.1666, 0.1621, 0.5789], ["N", 0.3265, 0.4928, 0.5794], ["N", 0.4974, 0.8329, 0.5793], ["N", 0.5043, 0.3292, 0.578], ["N", 0.6597, 0.6657, 0.5796], ["N", 0.8395, 0.0015, 0.5787], ["N", 0.6679, 0.1672, 0.5787], ["N", 0.8369, 0.5028, 0.5806], ["N", 0.9973, 0.8296, 0.5796], ["N", 0.0013, 0.3357, 0.5787], ["Ga", 0.1677, 0.667, 0.5386], ["Ga", 0.3326, 0.9991, 0.5378], ["Ga", 0.1664, 0.1659, 0.5379], ["Ga", 0.3319, 0.4997, 0.538], ["Ga", 0.4987, 0.8327, 0.5382], ["Ga", 0.5004, 0.3324, 0.5371], ["Ga", 0.6663, 0.6665, 0.5379], ["Ga", 0.8347, 0.9982, 0.5368], ["Ga", 0.6644, 0.1665, 0.5368], ["Ga", 0.8345, 0.501, 0.5386], ["Ga", 0.0001, 0.8329, 0.5384], ["Ga", 0.0027, 0.3364, 0.537], ["N", 0.0, 0.5, 0.5243], ["N", 0.1667, 0.8333, 0.5243], ["N", 0.0, 0.0, 0.5243], ["N", 0.1667, 0.3333, 0.5243], ["N", 0.3333, 0.6667, 0.5243], ["N", 0.3333, 0.1667, 0.5243], ["N", 0.5, 0.5, 0.5243], ["N", 0.6667, 0.8333, 0.5243], ["N", 0.5, 0.0, 0.5243], ["N", 0.6667, 0.3333, 0.5243], ["N", 0.8333, 0.6667, 0.5243], ["N", 0.8333, 0.1667, 0.5243], ["Ga", 0.0, 0.5, 0.4829], ["Ga", 0.1667, 0.8333, 0.4829], ["Ga", 0.0, 0.0, 0.4829], ["Ga", 0.1667, 0.3333, 0.4829], ["Ga", 0.3333, 0.6667, 0.4829], ["Ga", 0.3333, 0.1667, 0.4829], ["Ga", 0.5, 0.5, 0.4829], ["Ga", 0.6667, 0.8333, 0.4829], ["Ga", 0.5, 0.0, 0.4829], ["Ga", 0.6667, 0.3333, 0.4829], ["Ga", 0.8333, 0.6667, 0.4829], ["Ga", 0.8333, 0.1667, 0.4829], ["N", 0.1667, 0.6667, 0.4694], ["N", 0.3333, 1.0, 0.4694], ["N", 0.1667, 0.1667, 0.4694], ["N", 0.3333, 0.5, 0.4694], ["N", 0.5, 0.8333, 0.4694], ["N", 0.5, 0.3333, 0.4694], ["N", 0.6667, 0.6667, 0.4694], ["N", 0.8333, 1.0, 0.4694], ["N", 0.6667, 0.1667, 0.4694], ["N", 0.8333, 0.5, 0.4694], ["N", 0.0, 0.8333, 0.4694], ["N", 1.0, 0.3333, 0.4694], ["Ga", 0.1667, 0.6667, 0.4281], ["Ga", 0.3333, 1.0, 0.4281], ["Ga", 0.1667, 0.1667, 0.4281], ["Ga", 0.3333, 0.5, 0.4281], ["Ga", 0.5, 0.8333, 0.4281], ["Ga", 0.5, 0.3333, 0.4281], ["Ga", 0.6667, 0.6667, 0.4281], ["Ga", 0.8333, 1.0, 0.4281], ["Ga", 0.6667, 0.1667, 0.4281], ["Ga", 0.8333, 0.5, 0.4281], ["Ga", 0.0, 0.8333, 0.4281], ["Ga", 1.0, 0.3333, 0.4281], ["N", 0.0, 0.5, 0.4146], ["N", 0.1667, 0.8333, 0.4146], ["N", 0.0, 0.0, 0.4146], ["N", 0.1667, 0.3333, 0.4146], ["N", 0.3333, 0.6667, 0.4146], ["N", 0.3333, 0.1667, 0.4146], ["N", 0.5, 0.5, 0.4146], ["N", 0.6667, 0.8333, 0.4146], ["N", 0.5, 0.0, 0.4146], ["N", 0.6667, 0.3333, 0.4146], ["N", 0.8333, 0.6667, 0.4146], ["N", 0.8333, 0.1667, 0.4146], ["Ga", 0.0, 0.5, 0.3732], ["Ga", 0.1667, 0.8333, 0.3732], ["Ga", 0.0, 0.0, 0.3732], ["Ga", 0.1667, 0.3333, 0.3732], ["Ga", 0.3333, 0.6667, 0.3732], ["Ga", 0.3333, 0.1667, 0.3732], ["Ga", 0.5, 0.5, 0.3732], ["Ga", 0.6667, 0.8333, 0.3732], ["Ga", 0.5, 0.0, 0.3732], ["Ga", 0.6667, 0.3333, 0.3732], ["Ga", 0.8333, 0.6667, 0.3732], ["Ga", 0.8333, 0.1667, 0.3732], ["N", 0.1667, 0.6667, 0.3597], ["N", 0.3333, 1.0, 0.3597], ["N", 0.1667, 0.1667, 0.3597], ["N", 0.3333, 0.5, 0.3597], ["N", 0.5, 0.8333, 0.3597], ["N", 0.5, 0.3333, 0.3597], ["N", 0.6667, 0.6667, 0.3597], ["N", 0.8333, 1.0, 0.3597], ["N", 0.6667, 0.1667, 0.3597], ["N", 0.8333, 0.5, 0.3597], ["N", 0.0, 0.8333, 0.3597], ["N", 1.0, 0.3333, 0.3597], ["H", 0.3333, 1.0, 0.3381], ["H", 0.1667, 0.1667, 0.3381], ["H", 0.3333, 0.5, 0.3381], ["H", 0.5, 0.8333, 0.3381], ["H", 0.6667, 0.6667, 0.3381], ["H", 0.6667, 0.1667, 0.3381], ["H", 0.8333, 0.5, 0.3381], ["H", 0.0, 0.8333, 0.3381], ["H", 1.0, 0.3333, 0.3381], ["Ga", 0.9991, 0.4965, 0.9989], ["Ga", 0.1743, 0.8363, 0.9986], ["Ga", 0.9969, 0.9947, 0.9981], ["Ga", 0.1716, 0.335, 0.0003], ["Ga", 0.333, 0.664, 0.0086], ["Ga", 0.3389, 0.173, 0.9985], ["Ga", 0.516, 0.5248, 0.002], ["Ga", 0.6559, 0.8159, 0.0018], ["Ga", 0.502, 0.9986, 0.9988], ["Ga", 0.6711, 0.3386, 0.9985], ["Ga", 0.8431, 0.6666, 0.0047], ["Ga", 0.8312, 0.1644, 0.9971], ["N", 0.1652, 0.6642, 0.0132], ["N", 0.3396, 0.0049, 0.0128], ["N", 0.1655, 0.1641, 0.0123], ["N", 0.3391, 0.5008, 0.0153], ["N", 0.4994, 0.8327, 0.0147], ["N", 0.5058, 0.3458, 0.0115], ["N", 0.6814, 0.6715, 0.0181], ["N", 0.8261, 0.9932, 0.0111], ["N", 0.6666, 0.1681, 0.0121], ["N", 0.8371, 0.4956, 0.0148], ["N", 0.0102, 0.837, 0.0139], ["N", 0.0004, 0.3304, 0.0124], ["Ga", 0.1638, 0.6664, 0.0555], ["Ga", 0.3344, 0.001, 0.0541], ["Ga", 0.1665, 0.1656, 0.054], ["Ga", 0.3337, 0.4978, 0.0566], ["Ga", 0.5019, 0.8357, 0.0562], ["Ga", 0.5012, 0.3346, 0.054], ["Ga", 0.6681, 0.6671, 0.0575], ["Ga", 0.8332, 0.9999, 0.0538], ["Ga", 0.6672, 0.1673, 0.0539], ["Ga", 0.8332, 0.4981, 0.0554], ["Ga", 0.0022, 0.8352, 0.055], ["Ga", 0.9994, 0.3327, 0.054], ["N", 0.0, 0.5, 0.0684], ["N", 0.1667, 0.8333, 0.0684], ["N", 0.0, 0.0, 0.0684], ["N", 0.1667, 0.3333, 0.0684], ["N", 0.3333, 0.6667, 0.0684], ["N", 0.3333, 0.1667, 0.0684], ["N", 0.5, 0.5, 0.0684], ["N", 0.6667, 0.8333, 0.0684], ["N", 0.5, 0.0, 0.0684], ["N", 0.6667, 0.3333, 0.0684], ["N", 0.8333, 0.6667, 0.0684], ["N", 0.8333, 0.1667, 0.0684], ["Ga", 0.0, 0.5, 0.1097], ["Ga", 0.1667, 0.8333, 0.1097], ["Ga", 0.0, 0.0, 0.1097], ["Ga", 0.1667, 0.3333, 0.1097], ["Ga", 0.3333, 0.6667, 0.1097], ["Ga", 0.3333, 0.1667, 0.1097], ["Ga", 0.5, 0.5, 0.1097], ["Ga", 0.6667, 0.8333, 0.1097], ["Ga", 0.5, 0.0, 0.1097], ["Ga", 0.6667, 0.3333, 0.1097], ["Ga", 0.8333, 0.6667, 0.1097], ["Ga", 0.8333, 0.1667, 0.1097], ["N", 0.1667, 0.6667, 0.1232], ["N", 0.3333, 1.0, 0.1232], ["N", 0.1667, 0.1667, 0.1232], ["N", 0.3333, 0.5, 0.1232], ["N", 0.5, 0.8333, 0.1232], ["N", 0.5, 0.3333, 0.1232], ["N", 0.6667, 0.6667, 0.1232], ["N", 0.8333, 1.0, 0.1232], ["N", 0.6667, 0.1667, 0.1232], ["N", 0.8333, 0.5, 0.1232], ["N", 0.0, 0.8333, 0.1232], ["N", 1.0, 0.3333, 0.1232], ["Ga", 0.1667, 0.6667, 0.1646], ["Ga", 0.3333, 1.0, 0.1646], ["Ga", 0.1667, 0.1667, 0.1646], ["Ga", 0.3333, 0.5, 0.1646], ["Ga", 0.5, 0.8333, 0.1646], ["Ga", 0.5, 0.3333, 0.1646], ["Ga", 0.6667, 0.6667, 0.1646], ["Ga", 0.8333, 1.0, 0.1646], ["Ga", 0.6667, 0.1667, 0.1646], ["Ga", 0.8333, 0.5, 0.1646], ["Ga", 0.0, 0.8333, 0.1646], ["Ga", 1.0, 0.3333, 0.1646], ["N", 0.0, 0.5, 0.1781], ["N", 0.1667, 0.8333, 0.1781], ["N", 0.0, 0.0, 0.1781], ["N", 0.1667, 0.3333, 0.1781], ["N", 0.3333, 0.6667, 0.1781], ["N", 0.3333, 0.1667, 0.1781], ["N", 0.5, 0.5, 0.1781], ["N", 0.6667, 0.8333, 0.1781], ["N", 0.5, 0.0, 0.1781], ["N", 0.6667, 0.3333, 0.1781], ["N", 0.8333, 0.6667, 0.1781], ["N", 0.8333, 0.1667, 0.1781], ["Ga", 0.0, 0.5, 0.2194], ["Ga", 0.1667, 0.8333, 0.2194], ["Ga", 0.0, 0.0, 0.2194], ["Ga", 0.1667, 0.3333, 0.2194], ["Ga", 0.3333, 0.6667, 0.2194], ["Ga", 0.3333, 0.1667, 0.2194], ["Ga", 0.5, 0.5, 0.2194], ["Ga", 0.6667, 0.8333, 0.2194], ["Ga", 0.5, 0.0, 0.2194], ["Ga", 0.6667, 0.3333, 0.2194], ["Ga", 0.8333, 0.6667, 0.2194], ["Ga", 0.8333, 0.1667, 0.2194], ["N", 0.1667, 0.6667, 0.233], ["N", 0.3333, 1.0, 0.233], ["N", 0.1667, 0.1667, 0.233], ["N", 0.3333, 0.5, 0.233], ["N", 0.5, 0.8333, 0.233], ["N", 0.5, 0.3333, 0.233], ["N", 0.6667, 0.6667, 0.233], ["N", 0.8333, 1.0, 0.233], ["N", 0.6667, 0.1667, 0.233], ["N", 0.8333, 0.5, 0.233], ["N", 0.0, 0.8333, 0.233], ["N", 1.0, 0.3333, 0.233], ["H", 0.3333, 1.0, 0.2545], ["H", 0.1667, 0.1667, 0.2545], ["H", 0.3333, 0.5, 0.2545], ["H", 0.5, 0.8333, 0.2545], ["H", 0.6667, 0.6667, 0.2545], ["H", 0.6667, 0.1667, 0.2545], ["H", 0.8333, 0.5, 0.2545], ["H", 0.0, 0.8333, 0.2545], ["H", 1.0, 0.3333, 0.2545], ["La", 0.9184, 0.2885, 0.8538], ["O", 0.673, 0.3364, 0.6331], ["O", 0.2064, 0.8373, 0.9607], ["O", 0.018, 0.5025, 0.6339], ["O", 0.6901, 0.3514, 0.9588], ["La", 0.1614, 0.6977, 0.7256], ["O", 0.1363, 0.9409, 0.866], ["O", 0.9858, 0.5053, 0.9595], ["O", 0.5971, 0.8535, 0.7833], ["La", 0.9636, 0.6442, 0.657], ["O", 0.7414, 0.8103, 0.888], ["O", 0.3531, 0.8199, 0.7601], ["O", 0.9423, 0.2516, 0.6884], ["O", 0.0622, 0.5108, 0.8387], ["La", 0.0675, 0.1931, 0.7262], ["O", 0.8274, 0.6456, 0.9665], ["O", 0.3555, 0.6515, 0.6341], ["O", 0.0603, 0.2427, 0.781], ["O", 0.7589, 0.1028, 0.7414], ["O", 0.0948, 0.8468, 0.7516], ["O", 0.3922, 0.0297, 0.908], ["O", 0.6837, 0.8739, 0.63], ["O", 0.5079, 0.0249, 0.631], ["La", 0.6096, 0.6406, 0.7927], ["O", 0.3445, 0.7581, 0.8224], ["O", 0.6702, 0.5358, 0.9203], ["O", 0.5646, 0.6729, 0.9709], ["O", 0.5966, 0.3971, 0.7988], ["Nb", 0.6107, 0.2672, 0.8208], ["La", 0.1882, 0.0288, 0.6643], ["La", 0.3693, 0.9628, 0.8627], ["La", 0.3464, 0.7823, 0.9307], ["O", 0.3783, 0.4854, 0.7813], ["La", 0.6422, 0.5466, 0.8698], ["O", 0.9545, 0.0488, 0.8596], ["La", 0.3176, 0.567, 0.8664], ["O", 0.348, 0.5867, 0.9163], ["O", 0.1645, 0.8313, 0.6323], ["La", 0.1727, 0.4865, 0.7954], ["O", 0.8049, 0.1225, 0.8977], ["La", 0.6354, 0.1511, 0.9311], ["O", 0.1667, 0.8234, 0.6862], ["La", 0.4615, 0.3781, 0.7207], ["O", 0.4151, 0.4167, 0.8846], ["O", 0.3512, 0.6913, 0.701], ["La", 0.1835, 0.0061, 0.9334], ["O", 0.5945, 0.4768, 0.6776], ["La", 0.7088, 0.2071, 0.7025], ["O", 0.1123, 0.969, 0.8101], ["La", 0.0147, 0.6347, 0.8737], ["La", 0.2203, 0.2169, 0.8693], ["O", 0.6407, 0.3234, 0.7345], ["O", 0.7161, 0.3584, 0.8525], ["O", 0.2535, 0.338, 0.6966], ["O", 0.2423, 0.7396, 0.8841], ["La", 0.8201, 0.0855, 0.7856], ["La", 0.1655, 0.4334, 0.6632], ["Nb", 0.7135, 0.9591, 0.876], ["La", 0.2888, 0.2515, 0.7938], ["O", 0.5202, 0.9685, 0.9608], ["O", 0.8792, 0.7149, 0.8501], ["La", 0.8585, 0.0315, 0.6606], ["La", 0.0316, 0.3125, 0.9305], ["O", 0.0487, 0.5108, 0.7595], ["O", 0.0044, 0.004, 0.6948], ["O", 0.581, 0.9844, 0.6912], ["O", 0.7743, 0.2757, 0.8023], ["O", 0.2068, 0.3839, 0.9632], ["O", 0.8722, 0.4242, 0.9066], ["Nb", 0.9884, 0.8681, 0.7782], ["O", 0.5363, 0.8997, 0.8901], ["O", 0.8299, 0.172, 0.9583], ["O", 0.2157, 0.3508, 0.8323], ["O", 0.4487, 0.2019, 0.6824], ["O", 0.8522, 0.8837, 0.8105], ["O", 0.2726, 0.2112, 0.748], ["Nb", 0.8449, 0.5247, 0.9372], ["O", 0.5058, 0.0573, 0.8062], ["Nb", 0.5163, 0.3231, 0.6506], ["O", 0.9503, 0.7003, 0.9171], ["La", 0.3814, 0.8538, 0.6596], ["O", 0.7141, 0.8166, 0.6889], ["O", 0.9152, 0.5931, 0.7117], ["La", 0.7723, 0.778, 0.9375], ["O", 0.7136, 0.0361, 0.8411], ["O", 0.9138, 0.9506, 0.7552], ["O", 0.3489, 0.18, 0.6304], ["O", 0.6305, 0.6489, 0.7401], ["La", 0.8201, 0.4559, 0.7618], ["La", 0.8497, 0.7643, 0.7167], ["O", 0.5378, 0.628, 0.8411], ["Nb", 0.9726, 0.9064, 0.8424], ["O", 0.8528, 0.678, 0.7795], ["La", 0.5879, 0.6637, 0.6518], ["O", 0.472, 0.4506, 0.6289], ["O", 0.351, 0.1877, 0.9601], ["O", 0.1867, 0.2102, 0.9165], ["O", 0.8003, 0.6657, 0.6326], ["O", 0.098, 0.3609, 0.8834], ["La", 0.3999, 0.4139, 0.9344], ["O", 0.4288, 0.1935, 0.84], ["La", 0.5607, 0.8257, 0.7247], ["Nb", 0.4465, 0.8757, 0.7936], ["O", 0.9755, 0.9609, 0.9595], ["O", 0.111, 0.28, 0.6307], ["O", 0.0049, 0.9881, 0.6335]]}, "structure_after_r2scan": {"lattice_angstrom": [[9.567, 5.524, 0.0], [-9.567, 5.524, 0.0], [0.0, 0.0, 47.342]], "sites_fractional": [["Ga", 0.0029, 0.5032, 0.5954], ["Ga", 0.1675, 0.8333, 0.5936], ["Ga", 0.0041, 0.9984, 0.5954], ["Ga", 0.1616, 0.3258, 0.5938], ["Ga", 0.3342, 0.6637, 0.5951], ["Ga", 0.334, 0.1649, 0.5918], ["Ga", 0.4924, 0.4898, 0.5893], ["Ga", 0.6667, 0.8398, 0.5911], ["Ga", 0.5011, 0.0008, 0.5946], ["Ga", 0.6706, 0.3351, 0.5924], ["Ga", 0.8254, 0.6678, 0.5938], ["Ga", 0.836, 0.1689, 0.5849], ["N", 0.169, 0.6661, 0.5802], ["N", 0.3343, 0.9991, 0.5792], ["N", 0.1664, 0.1633, 0.5792], ["N", 0.3265, 0.4946, 0.5792], ["N", 0.4969, 0.8331, 0.5791], ["N", 0.5029, 0.3288, 0.5777], ["N", 0.6594, 0.6658, 0.579], ["N", 0.8398, 0.0028, 0.5786], ["N", 0.6676, 0.1677, 0.5789], ["N", 0.8356, 0.5034, 0.5803], ["N", 0.9972, 0.831, 0.5799], ["N", 0.0008, 0.3382, 0.5788], ["Ga", 0.1675, 0.6669, 0.539], ["Ga", 0.3332, 0.9994, 0.5384], ["Ga", 0.1664, 0.166, 0.5383], ["Ga", 0.3316, 0.5, 0.5382], ["Ga", 0.4982, 0.8328, 0.5384], ["Ga", 0.5001, 0.332, 0.5371], ["Ga", 0.6663, 0.6665, 0.5378], ["Ga", 0.835, 0.9988, 0.5371], ["Ga", 0.6643, 0.1664, 0.5373], ["Ga", 0.8346, 0.5012, 0.5388], ["Ga", 0.0, 0.8332, 0.5388], ["Ga", 0.0026, 0.3369, 0.5374], ["N", 0.0, 0.5, 0.5243], ["N", 0.1667, 0.8333, 0.5243], ["N", 0.0, 0.0, 0.5243], ["N", 0.1667, 0.3333, 0.5243], ["N", 0.3333, 0.6667, 0.5243], ["N", 0.3333, 0.1667, 0.5243], ["N", 0.5, 0.5, 0.5243], ["N", 0.6667, 0.8333, 0.5243], ["N", 0.5, 0.0, 0.5243], ["N", 0.6667, 0.3333, 0.5243], ["N", 0.8333, 0.6667, 0.5243], ["N", 0.8333, 0.1667, 0.5243], ["Ga", 0.0, 0.5, 0.4829], ["Ga", 0.1667, 0.8333, 0.4829], ["Ga", 0.0, 0.0, 0.4829], ["Ga", 0.1667, 0.3333, 0.4829], ["Ga", 0.3333, 0.6667, 0.4829], ["Ga", 0.3333, 0.1667, 0.4829], ["Ga", 0.5, 0.5, 0.4829], ["Ga", 0.6667, 0.8333, 0.4829], ["Ga", 0.5, 0.0, 0.4829], ["Ga", 0.6667, 0.3333, 0.4829], ["Ga", 0.8333, 0.6667, 0.4829], ["Ga", 0.8333, 0.1667, 0.4829], ["N", 0.1667, 0.6667, 0.4694], ["N", 0.3333, 1.0, 0.4694], ["N", 0.1667, 0.1667, 0.4694], ["N", 0.3333, 0.5, 0.4694], ["N", 0.5, 0.8333, 0.4694], ["N", 0.5, 0.3333, 0.4694], ["N", 0.6667, 0.6667, 0.4694], ["N", 0.8333, 1.0, 0.4694], ["N", 0.6667, 0.1667, 0.4694], ["N", 0.8333, 0.5, 0.4694], ["N", 0.0, 0.8333, 0.4694], ["N", 1.0, 0.3333, 0.4694], ["Ga", 0.1667, 0.6667, 0.4281], ["Ga", 0.3333, 1.0, 0.4281], ["Ga", 0.1667, 0.1667, 0.4281], ["Ga", 0.3333, 0.5, 0.4281], ["Ga", 0.5, 0.8333, 0.4281], ["Ga", 0.5, 0.3333, 0.4281], ["Ga", 0.6667, 0.6667, 0.4281], ["Ga", 0.8333, 1.0, 0.4281], ["Ga", 0.6667, 0.1667, 0.4281], ["Ga", 0.8333, 0.5, 0.4281], ["Ga", 0.0, 0.8333, 0.4281], ["Ga", 1.0, 0.3333, 0.4281], ["N", 0.0, 0.5, 0.4146], ["N", 0.1667, 0.8333, 0.4146], ["N", 0.0, 0.0, 0.4146], ["N", 0.1667, 0.3333, 0.4146], ["N", 0.3333, 0.6667, 0.4146], ["N", 0.3333, 0.1667, 0.4146], ["N", 0.5, 0.5, 0.4146], ["N", 0.6667, 0.8333, 0.4146], ["N", 0.5, 0.0, 0.4146], ["N", 0.6667, 0.3333, 0.4146], ["N", 0.8333, 0.6667, 0.4146], ["N", 0.8333, 0.1667, 0.4146], ["Ga", 0.0, 0.5, 0.3732], ["Ga", 0.1667, 0.8333, 0.3732], ["Ga", 0.0, 0.0, 0.3732], ["Ga", 0.1667, 0.3333, 0.3732], ["Ga", 0.3333, 0.6667, 0.3732], ["Ga", 0.3333, 0.1667, 0.3732], ["Ga", 0.5, 0.5, 0.3732], ["Ga", 0.6667, 0.8333, 0.3732], ["Ga", 0.5, 0.0, 0.3732], ["Ga", 0.6667, 0.3333, 0.3732], ["Ga", 0.8333, 0.6667, 0.3732], ["Ga", 0.8333, 0.1667, 0.3732], ["N", 0.1667, 0.6667, 0.3597], ["N", 0.3333, 1.0, 0.3597], ["N", 0.1667, 0.1667, 0.3597], ["N", 0.3333, 0.5, 0.3597], ["N", 0.5, 0.8333, 0.3597], ["N", 0.5, 0.3333, 0.3597], ["N", 0.6667, 0.6667, 0.3597], ["N", 0.8333, 1.0, 0.3597], ["N", 0.6667, 0.1667, 0.3597], ["N", 0.8333, 0.5, 0.3597], ["N", 0.0, 0.8333, 0.3597], ["N", 1.0, 0.3333, 0.3597], ["H", 0.3333, 1.0, 0.3381], ["H", 0.1667, 0.1667, 0.3381], ["H", 0.3333, 0.5, 0.3381], ["H", 0.5, 0.8333, 0.3381], ["H", 0.6667, 0.6667, 0.3381], ["H", 0.6667, 0.1667, 0.3381], ["H", 0.8333, 0.5, 0.3381], ["H", 0.0, 0.8333, 0.3381], ["H", 1.0, 0.3333, 0.3381], ["Ga", 0.9972, 0.4972, 0.9983], ["Ga", 0.1731, 0.8357, 0.998], ["Ga", 0.9935, 0.993, 0.9972], ["Ga", 0.1701, 0.3353, 0.9998], ["Ga", 0.3334, 0.6643, 0.0081], ["Ga", 0.3352, 0.171, 0.9978], ["Ga", 0.5144, 0.5261, 0.0013], ["Ga", 0.655, 0.8186, 0.0012], ["Ga", 0.4997, 0.9983, 0.9993], ["Ga", 0.6694, 0.3397, 0.9979], ["Ga", 0.8394, 0.6668, 0.0037], ["Ga", 0.8295, 0.1647, 0.9971], ["N", 0.1647, 0.6639, 0.013], ["N", 0.3369, 0.0044, 0.0129], ["N", 0.1626, 0.1633, 0.012], ["N", 0.338, 0.5005, 0.0152], ["N", 0.4986, 0.8332, 0.0152], ["N", 0.5033, 0.3455, 0.011], ["N", 0.6789, 0.6725, 0.0176], ["N", 0.8256, 0.9943, 0.0114], ["N", 0.6651, 0.1694, 0.0122], ["N", 0.8356, 0.4968, 0.0144], ["N", 0.0079, 0.8359, 0.0133], ["N", 0.9994, 0.3319, 0.0123], ["Ga", 0.1636, 0.6663, 0.0551], ["Ga", 0.3339, 0.001, 0.054], ["Ga", 0.1658, 0.1653, 0.0536], ["Ga", 0.3336, 0.4979, 0.0563], ["Ga", 0.5018, 0.8356, 0.0562], ["Ga", 0.5008, 0.3348, 0.0536], ["Ga", 0.6681, 0.6672, 0.0571], ["Ga", 0.8329, 0.9998, 0.0536], ["Ga", 0.667, 0.1676, 0.0537], ["Ga", 0.8331, 0.4985, 0.055], ["Ga", 0.0018, 0.8349, 0.0544], ["Ga", 0.9992, 0.3329, 0.0538], ["N", 0.0, 0.5, 0.0684], ["N", 0.1667, 0.8333, 0.0684], ["N", 0.0, 0.0, 0.0684], ["N", 0.1667, 0.3333, 0.0684], ["N", 0.3333, 0.6667, 0.0684], ["N", 0.3333, 0.1667, 0.0684], ["N", 0.5, 0.5, 0.0684], ["N", 0.6667, 0.8333, 0.0684], ["N", 0.5, 0.0, 0.0684], ["N", 0.6667, 0.3333, 0.0684], ["N", 0.8333, 0.6667, 0.0684], ["N", 0.8333, 0.1667, 0.0684], ["Ga", 0.0, 0.5, 0.1097], ["Ga", 0.1667, 0.8333, 0.1097], ["Ga", 0.0, 0.0, 0.1097], ["Ga", 0.1667, 0.3333, 0.1097], ["Ga", 0.3333, 0.6667, 0.1097], ["Ga", 0.3333, 0.1667, 0.1097], ["Ga", 0.5, 0.5, 0.1097], ["Ga", 0.6667, 0.8333, 0.1097], ["Ga", 0.5, 0.0, 0.1097], ["Ga", 0.6667, 0.3333, 0.1097], ["Ga", 0.8333, 0.6667, 0.1097], ["Ga", 0.8333, 0.1667, 0.1097], ["N", 0.1667, 0.6667, 0.1232], ["N", 0.3333, 1.0, 0.1232], ["N", 0.1667, 0.1667, 0.1232], ["N", 0.3333, 0.5, 0.1232], ["N", 0.5, 0.8333, 0.1232], ["N", 0.5, 0.3333, 0.1232], ["N", 0.6667, 0.6667, 0.1232], ["N", 0.8333, 1.0, 0.1232], ["N", 0.6667, 0.1667, 0.1232], ["N", 0.8333, 0.5, 0.1232], ["N", 0.0, 0.8333, 0.1232], ["N", 1.0, 0.3333, 0.1232], ["Ga", 0.1667, 0.6667, 0.1646], ["Ga", 0.3333, 1.0, 0.1646], ["Ga", 0.1667, 0.1667, 0.1646], ["Ga", 0.3333, 0.5, 0.1646], ["Ga", 0.5, 0.8333, 0.1646], ["Ga", 0.5, 0.3333, 0.1646], ["Ga", 0.6667, 0.6667, 0.1646], ["Ga", 0.8333, 1.0, 0.1646], ["Ga", 0.6667, 0.1667, 0.1646], ["Ga", 0.8333, 0.5, 0.1646], ["Ga", 0.0, 0.8333, 0.1646], ["Ga", 1.0, 0.3333, 0.1646], ["N", 0.0, 0.5, 0.1781], ["N", 0.1667, 0.8333, 0.1781], ["N", 0.0, 0.0, 0.1781], ["N", 0.1667, 0.3333, 0.1781], ["N", 0.3333, 0.6667, 0.1781], ["N", 0.3333, 0.1667, 0.1781], ["N", 0.5, 0.5, 0.1781], ["N", 0.6667, 0.8333, 0.1781], ["N", 0.5, 0.0, 0.1781], ["N", 0.6667, 0.3333, 0.1781], ["N", 0.8333, 0.6667, 0.1781], ["N", 0.8333, 0.1667, 0.1781], ["Ga", 0.0, 0.5, 0.2194], ["Ga", 0.1667, 0.8333, 0.2194], ["Ga", 0.0, 0.0, 0.2194], ["Ga", 0.1667, 0.3333, 0.2194], ["Ga", 0.3333, 0.6667, 0.2194], ["Ga", 0.3333, 0.1667, 0.2194], ["Ga", 0.5, 0.5, 0.2194], ["Ga", 0.6667, 0.8333, 0.2194], ["Ga", 0.5, 0.0, 0.2194], ["Ga", 0.6667, 0.3333, 0.2194], ["Ga", 0.8333, 0.6667, 0.2194], ["Ga", 0.8333, 0.1667, 0.2194], ["N", 0.1667, 0.6667, 0.233], ["N", 0.3333, 1.0, 0.233], ["N", 0.1667, 0.1667, 0.233], ["N", 0.3333, 0.5, 0.233], ["N", 0.5, 0.8333, 0.233], ["N", 0.5, 0.3333, 0.233], ["N", 0.6667, 0.6667, 0.233], ["N", 0.8333, 1.0, 0.233], ["N", 0.6667, 0.1667, 0.233], ["N", 0.8333, 0.5, 0.233], ["N", 0.0, 0.8333, 0.233], ["N", 1.0, 0.3333, 0.233], ["H", 0.3333, 1.0, 0.2545], ["H", 0.1667, 0.1667, 0.2545], ["H", 0.3333, 0.5, 0.2545], ["H", 0.5, 0.8333, 0.2545], ["H", 0.6667, 0.6667, 0.2545], ["H", 0.6667, 0.1667, 0.2545], ["H", 0.8333, 0.5, 0.2545], ["H", 0.0, 0.8333, 0.2545], ["H", 1.0, 0.3333, 0.2545], ["La", 0.9052, 0.3127, 0.8546], ["O", 0.6661, 0.3348, 0.6324], ["O", 0.2017, 0.8326, 0.9602], ["O", 0.0115, 0.5104, 0.6345], ["O", 0.6858, 0.3527, 0.9582], ["La", 0.1398, 0.7227, 0.7276], ["O", 0.0779, 0.9297, 0.8711], ["O", 0.979, 0.5049, 0.959], ["O", 0.5868, 0.8516, 0.7806], ["La", 0.9676, 0.6683, 0.6573], ["O", 0.7682, 0.8393, 0.8821], ["O", 0.3186, 0.7677, 0.7644], ["O", 0.9204, 0.2422, 0.6869], ["O", 0.0578, 0.5308, 0.8404], ["La", 0.0422, 0.1932, 0.7277], ["O", 0.8077, 0.639, 0.9661], ["O", 0.3509, 0.6547, 0.6342], ["O", 0.0481, 0.2523, 0.782], ["O", 0.794, 0.159, 0.7444], ["O", 0.11, 0.8706, 0.7624], ["O", 0.4002, 0.0551, 0.9064], ["O", 0.6844, 0.8706, 0.629], ["O", 0.5192, 0.0175, 0.6323], ["La", 0.594, 0.6315, 0.7937], ["O", 0.3558, 0.7664, 0.8261], ["O", 0.6642, 0.5347, 0.9185], ["O", 0.5608, 0.6809, 0.9704], ["O", 0.5817, 0.3893, 0.7995], ["Nb", 0.5865, 0.2472, 0.819], ["La", 0.1845, 0.0621, 0.6688], ["La", 0.3965, 0.9713, 0.8641], ["La", 0.3488, 0.7681, 0.9323], ["O", 0.3592, 0.4924, 0.7827], ["La", 0.6207, 0.5065, 0.8682], ["O", 0.9111, 0.0667, 0.8545], ["La", 0.3087, 0.5583, 0.8652], ["O", 0.3493, 0.5789, 0.9155], ["O", 0.1688, 0.8355, 0.6321], ["La", 0.1595, 0.4983, 0.7939], ["O", 0.8009, 0.1488, 0.898], ["La", 0.6234, 0.145, 0.9316], ["O", 0.1709, 0.8575, 0.6876], ["La", 0.4469, 0.3665, 0.7206], ["O", 0.3935, 0.3882, 0.8838], ["O", 0.2928, 0.6577, 0.6992], ["La", 0.1704, 0.9921, 0.9316], ["O", 0.5782, 0.477, 0.6775], ["La", 0.6847, 0.1875, 0.7049], ["O", 0.0699, 0.9745, 0.8165], ["La", 0.0227, 0.6691, 0.8745], ["La", 0.1826, 0.2008, 0.868], ["O", 0.6314, 0.3251, 0.7335], ["O", 0.6758, 0.3213, 0.8536], ["O", 0.2298, 0.3007, 0.6926], ["O", 0.2522, 0.7571, 0.8868], ["La", 0.8116, 0.0896, 0.7872], ["La", 0.145, 0.4305, 0.6649], ["Nb", 0.7156, 0.9829, 0.877], ["La", 0.2625, 0.2495, 0.7945], ["O", 0.5123, 0.9645, 0.9618], ["O", 0.852, 0.6927, 0.8494], ["La", 0.8459, 0.027, 0.6608], ["La", 0.0246, 0.3067, 0.9302], ["O", 0.032, 0.5166, 0.7575], ["O", 0.9756, 0.9975, 0.6968], ["O", 0.5253, 0.9601, 0.7018], ["O", 0.7692, 0.2782, 0.8044], ["O", 0.2047, 0.3853, 0.9629], ["O", 0.8685, 0.443, 0.9037], ["Nb", 0.9704, 0.868, 0.7829], ["O", 0.5545, 0.9062, 0.8999], ["O", 0.8247, 0.1704, 0.9587], ["O", 0.2008, 0.3564, 0.8328], ["O", 0.4477, 0.2012, 0.6823], ["O", 0.8092, 0.8585, 0.813], ["O", 0.2553, 0.2192, 0.7487], ["Nb", 0.8401, 0.5253, 0.9366], ["O", 0.4976, 0.0552, 0.7988], ["Nb", 0.5137, 0.3254, 0.6506], ["O", 0.9471, 0.7104, 0.9195], ["La", 0.365, 0.8578, 0.6611], ["O", 0.6777, 0.8103, 0.6899], ["O", 0.9107, 0.626, 0.7095], ["La", 0.7621, 0.771, 0.9351], ["O", 0.6437, 0.0264, 0.8458], ["O", 0.9091, 0.9589, 0.7583], ["O", 0.347, 0.1785, 0.6308], ["O", 0.5911, 0.6219, 0.7393], ["La", 0.8047, 0.4451, 0.7633], ["La", 0.818, 0.7664, 0.7196], ["O", 0.5247, 0.603, 0.8419], ["Nb", 0.9128, 0.8876, 0.8477], ["O", 0.8343, 0.6761, 0.7766], ["La", 0.5736, 0.6614, 0.651], ["O", 0.4704, 0.4495, 0.6276], ["O", 0.3397, 0.1778, 0.9595], ["O", 0.1622, 0.1937, 0.9164], ["O", 0.7943, 0.6657, 0.6321], ["O", 0.0889, 0.3603, 0.8838], ["La", 0.3862, 0.3949, 0.9324], ["O", 0.4026, 0.1658, 0.8364], ["La", 0.4954, 0.767, 0.7255], ["Nb", 0.4357, 0.8655, 0.7936], ["O", 0.9643, 0.953, 0.959], ["O", 0.1088, 0.2878, 0.6305], ["O", 0.0027, 0.9926, 0.6343]]}, "definitions": "The barrier for holes is the channel's valence edge less the insulator's, and that for electrons is the insulator's conduction edge less the channel's. By our own rule, the glass's valence edge passes over one filled level for every 20 anions, which in oxides usually puts it 0.2 to 0.7 eV under the highest, and with nitrogen can put it further. Its conduction edge passes over up to as many empty levels that are spread over fewer than ten atoms.", "run_times": ["r²SCAN and HSE06 on the channel's crystal (4 atoms): 11 s on 16 vCPUs (Intel Xeon).", "melt, quench and vibrations of the glass with PET-MAD, 6 runs (92 atoms): 1,123 to 1,785 s each on 4 vCPUs (AMD EPYC, Intel Xeon).", "r²SCAN relaxation of the glass in the DFT code, 6 runs (92 atoms): 192 to 1,268 s each on 16 vCPUs (AMD EPYC, Intel Xeon).", "levels of the glass in the DFT code, once with HSE06 and twice with dielectric-dependent PBE0, 6 runs (92 atoms): 231 to 415 s each on 16 vCPUs (AMD EPYC, Intel Xeon).", "melt and quench of the insulator on the channel with PET-MAD, 10 runs (274 atoms): 575 to 4,287 s each on 16 vCPUs (AMD EPYC, Intel Xeon).", "r²SCAN relaxation of the stack in the DFT code, 10 runs (364 atoms): 432 to 1,181 s each on 16 vCPUs (AMD EPYC, Intel Xeon)."]}